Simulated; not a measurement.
{"formula": "La5Y3O12", "space_group": "I2_12_12_1", "property": "lattice thermal conductivity", "of": {"temperature_K": 600}, "method": {"name": "the phonons' Boltzmann equation with three-phonon, four-phonon and isotope scattering, and wave-like tunnelling between branches, on forces from r²SCAN", "program": "The DFT code, phono3py 4.13 and FourPhonon 1.3, with our own scripts for the force constants", "known_error": "In our test of r²SCAN near 300 K on 7 crystals with such strongly damped phonons, it was typically a factor of 1.4 from the measured value, and mostly too low."}, "notes": ["La and Y are ordered here on sites with like surroundings, over which a real sample may mix them at random. The conductivity is the ordered model's. Scattering by disorder is left out, so the disordered alloy's may be several times lower, above all where it mixes unlike masses.", "The conductivity is a mean over directions, for the perfect lattice as it is at 0 K, whether or not that survives to this temperature.", "The force constants were fitted to the forces in 70 randomly displaced supercells, with Born charges found by perturbation theory with r²SCAN.", "The strongest bonds set the cubic forces' share, which says little of a loosely held atom.", "The carriers' medians are weighted by the heat that each mode carries, and that of the free path needn't be the product of the other two. These medians follow whichever modes still carry the heat, so more scattering can raise them.", "Branches are counted from the lowest at each wavevector.", "The phonons' mesh has 250 wavevectors, and a listed mode's share of the heat is that of all its equivalent wavevectors together. The modes nearest Γ also stand for the longer waves that the mesh misses, so their shares, and those of the lowest frequencies, depend on the mesh.", "Tunnelling between branches is in the conductivity, and is left out of the shares of the heat and of the medians.", "An element's sites are numbered in the order in which the structure lists them.", "Wavevectors q are in the reciprocal axes of the conventional cell.", "The remaining notes are on the crystal's structure and ground state.", "The gap in r²SCAN is typically 20 to 30% too narrow, by our tests."], "caution": "Some of these results are doubtful; see the notes after them.", "values": {"conductivity_W_per_m_K": 3.0, "conductivity_by_axis_W_per_m_K": {"a": 3.0, "b": 3.0, "c": 2.9}, "isotopically_pure_conductivity_W_per_m_K": 3.0, "conductivity_in_100_nm_grains_W_per_m_K": 2.2, "conductivity_by_axis_within_one_100_nm_grain_W_per_m_K": {"a": 2.2, "b": 2.2, "c": 2.1}, "frequency_below_which_heat_is_carried_in_100_nm_grains_cm-1": {"50%": 53, "90%": 121}, "percent_of_heat_by_the_lowest_three_branches_in_100_nm_grains": 72, "lattice_thermal_diffusivity_mm2_per_s": 1.3, "isochoric_heat_capacity_MJ_per_m3_K": 2.32, "heat_carriers": {"median_free_path_nm": 43, "median_speed_km_per_s": 2.8, "median_lifetime_ps": 12, "percent_of_heat_capacity_that_carries_half_the_heat": 0.35}, "frequency_below_which_heat_is_carried_cm-1": {"50%": 42, "90%": 98}, "percent_of_heat_by_frequency_cm-1": {"0 to 40": 41, "40 to 60": 30, "60 to 80": 15, "80 to 100": 4, "100 to 120": 3, "120 to 140": 2, "over 140": 5}, "percent_of_heat_by_branch": {"1": 28, "2": 27, "3": 26, "4": 2, "5": 2, "6": 1, "7 to 120": 14}, "modes_that_carry_the_most_heat": [{"branch": 3, "at": "q = (1/5, 0, 0)", "equivalent_wavevectors": 2, "frequency_cm-1": 34, "speed_km_per_s": 5.6, "lifetime_ps": 26, "percent_of_heat": 3.2}, {"branch": 3, "at": "q = (0, 0, 1/5)", "equivalent_wavevectors": 2, "frequency_cm-1": 34, "speed_km_per_s": 5.7, "lifetime_ps": 24, "percent_of_heat": 3.1}, {"branch": 3, "at": "q = (0, 1/5, 0)", "equivalent_wavevectors": 2, "frequency_cm-1": 34, "speed_km_per_s": 5.6, "lifetime_ps": 25, "percent_of_heat": 3.1}, {"branch": 3, "at": "q = (1/5, 1/5, 1/5)", "equivalent_wavevectors": 8, "frequency_cm-1": 60, "speed_km_per_s": 5.3, "lifetime_ps": 8.4, "percent_of_heat": 2.9}, {"branch": 3, "at": "q = (1/5, 0, 1/5)", "equivalent_wavevectors": 4, "frequency_cm-1": 49, "speed_km_per_s": 5.5, "lifetime_ps": 12, "percent_of_heat": 2.5}, {"branch": 2, "at": "q = (1/5, 1/5, 1/5)", "equivalent_wavevectors": 8, "frequency_cm-1": 30, "speed_km_per_s": 2.7, "lifetime_ps": 26, "percent_of_heat": 2.3}, {"branch": 3, "at": "q = (1/5, 1/5, 0)", "equivalent_wavevectors": 4, "frequency_cm-1": 49, "speed_km_per_s": 5.5, "lifetime_ps": 11, "percent_of_heat": 2.3}, {"branch": 3, "at": "q = (0, 1/5, 1/5)", "equivalent_wavevectors": 4, "frequency_cm-1": 49, "speed_km_per_s": 5.5, "lifetime_ps": 11, "percent_of_heat": 2.3}], "heat_capacity_weighted_anharmonic_linewidth_percent_of_frequency": 4.8, "cubic_forces_at_classical_thermal_displacements_percent_of_harmonic": 21, "four_phonon_percent_of_heat_carrying_phonons_scattering": 5, "tunnelling_percent_of_conductivity": 24}, "structure": {"cell": {"a": 11.066, "b": 11.075, "c": 11.144}, "sites": [["La", "4a", 0.2182, 0, 0.25], ["La", "4a", 0.7222, 0, 0.25], ["La", "4b", 0.25, 0.7813, 0], ["La", "4c", 0, 0.25, 0.2144], ["La", "4c", 0, 0.25, 0.7217], ["Y", "4b", 0.25, 0.2848, 0], ["Y", "8d", 0.0003, 0.0039, 0.9976], ["O", "8d", 0.0932, 0.1317, 0.3735], ["O", "8d", 0.1038, 0.3591, 0.8761], ["O", "8d", 0.126, 0.0945, 0.6355], ["O", "8d", 0.1281, 0.4026, 0.1291], ["O", "8d", 0.1346, 0.3746, 0.5964], ["O", "8d", 0.14, 0.1333, 0.0901]], "relaxed_in": "r²SCAN", "starting_structure": "a guess, made by putting other elements into another crystal's structure, and relaxing or resizing it with learned potentials"}, "ground_state": {"method": "r²SCAN", "program": "dft", "energy_above_hull_meV_per_atom": 28, "magnetic_order": "none"}, "notes_on_the_results": {"notes": ["The conductivity would be 4% higher without four-phonon scattering, and unchanged in the relaxation-time approximation.", "Our own correction for the longest sound waves, which phono3py's mesh samples poorly, gives 13% of the conductivity.", "The grains' walls are taken to scatter every phonon. The conductivity in grains includes 0.72 W/(m K) of tunnelling, which was calculated again with the walls' scattering added to the modes' widths. The values by axis within one grain include tunnelling.", "Tunnelling isn't calculated again for the mean values without four-phonon scattering and with one isotope of each element, but is held at 0.72 W/(m K).", "By the fitted force constants, the lowest optical mode at Γ is 88 cm⁻¹, with 92% of its kinetic energy on La (55% on La1 and 15% on La4); and the lowest mode of the waves that double the cell, at q = (1/2, 0, 1/2), is 53 cm⁻¹, with 66% of its kinetic energy on La (26% on La5 and 14% on La2), 21% on Y (16% on Y2) and 14% on O. A mode can be low because its atoms are heavy, so these shares needn't show which atom is held most loosely.", "At 600 K its phonons are strongly damped. Heat then also shifts their frequencies, which is left out, and can change the value by a third or more.", "A separate calculation of its harmonic spectrum, by frozen waves, found no imaginary mode at its own wavevectors."]}, "run_times": {"this_property": ["Drawing of randomly displaced supercells: 5 s on 4 vCPUs (Intel Xeon).", "r²SCAN single point, 74 runs: from 16 s (120 atoms, 2 k-points) to 84 s (200 atoms, 4 k-points) on 16 vCPUs (AMD EPYC), summing to 50 min.", "r²SCAN DFPT permittivity and Born charges with their ground state (40 atoms, 16 k-points, further k-points of its own for the field's response): 34 s on 16 vCPUs (AMD EPYC).", "phono3py and FourPhonon, phonon Boltzmann transport with three-phonon scattering and randomly sampled four-phonon processes, after a fit of force constants to given forces (40 atoms, 250 three-phonon q-points): 18 min on 16 vCPUs (AMD EPYC).", "Together these used 18 vCPU-hours."]}}